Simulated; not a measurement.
{"formula": "BaNiO2", "space_group": "Cmcm", "property": "phonon spectrum", "method": {"name": "harmonic phonons by finite displacements in r²SCAN+U", "program": "The DFT code for the forces and phonopy 4.13 for the interpolation, with our own scripts for the force constants and sums", "known_error": "In our tests of r²SCAN on insulators without moments, the highest optical frequency at Γ, without any longitudinal shift, was typically 1.3% from the measured one (91 crystals) and the entropy at 298 K 1.2% (62), with nine in ten within about 6 and 4%, but one soft polar mode was 30% too low."}, "notes": ["The force constants are from frozen waves at 8 distinct wavevectors, on a superlattice that is at least 11 Å across.", "The LO–TO splitting is from Born charges and ε∞ found by perturbation theory with r²SCAN+U.", "The optical frequencies at Γ are without the shift of the longitudinal modes.", "The sums over the modes are given whether or not the crystal survives to each temperature, and leave out anharmonicity and thermal expansion.", "An instability between the calculated wavevectors could be missed, as could a weak one to a uniform strain.", "The Debye temperature is that of a Debye spectrum with the same mean frequency, and can lie far from the usual one, which rests on the sound waves.", "The dispersion's lines are in the reciprocal axes of the conventional cell, and run from Γ up to the wave that doubles the primitive cell. A point with * is interpolated, which is least sure for the lowest branches, and can make a real mode imaginary. At ζ = 0 the longitudinal modes have their shift for that direction.", "Wavevectors q are in the reciprocal axes of the conventional cell. After ≡ comes the shortest equivalent one.", "The remaining notes are on the crystal's structure and ground state.", "In a compound of low-spin Fe, Co or Ni without moments, the gap in r²SCAN+U can be too wide as well as too narrow."], "values": {"has_imaginary_modes": false, "highest_frequency_cm-1": 628, "optical_frequencies_at_gamma_cm-1": [36, 82, 101, 130, 133, 154, 191, 233, 263, 332, 343, 371, 390, 444, 450, 462, 482, 484, 548, 576, 600], "highest_longitudinal_frequency_at_gamma_cm-1": 628, "frequencies_at_zone_boundary_cm-1": {"q = (1, 0, 0) ≡ (0, 1, 0)": [35, 56, 63, 75, 78, 112, 135, 166, 170, 193, 265, 270, 363, 388, 389, 405, 456, 460, 467, 482, 486, 550, 590, 613], "q = (1/2, 1/2, 0)": [39, 43, 71, 79, 81, 104, 145, 157, 160, 192, 266, 269, 348, 368, 374, 387, 447, 452, 482, 486, 494, 552, 599, 608], "q = (1, 0, 1/2) ≡ (0, 1, 1/2)": [56, 56, 86, 86, 137, 137, 149, 149, 162, 162, 258, 258, 328, 328, 423, 423, 445, 445, 513, 513, 534, 534, 564, 564], "q = (1/2, 1/2, 1/2)": [60, 60, 76, 76, 124, 124, 150, 150, 176, 176, 254, 254, 320, 320, 411, 411, 442, 442, 526, 526, 533, 533, 544, 544], "q = (0, 0, 1/2)": [66, 66, 78, 78, 86, 86, 156, 156, 164, 164, 265, 265, 297, 297, 398, 398, 421, 421, 514, 514, 543, 543, 570, 570]}, "dispersion_cm-1": {"(ζ, 0, 0)": {"ζ = 0": [0, 0, 0, 36, 82, 101, 133, 154, 191, 197, 233, 263, 333, 343, 371, 390, 444, 450, 462, 482, 484, 576, 600, 628], "ζ = 1/4*": [12, 39, 39, 72, 80, 92, 129, 151, 191, 192, 250, 264, 340, 347, 370, 387, 441, 451, 477, 483, 484, 565, 598, 626], "ζ = 1/2*": [24, 46, 74, 75, 88, 112, 134, 147, 171, 192, 266, 273, 352, 363, 372, 384, 445, 453, 484, 485, 495, 554, 589, 619], "ζ = 3/4*": [33, 53, 67, 76, 99, 112, 141, 154, 162, 193, 266, 275, 360, 381, 385, 389, 455, 459, 476, 483, 485, 567, 576, 613], "ζ = 1": [35, 56, 63, 75, 78, 112, 135, 166, 170, 193, 265, 270, 363, 388, 389, 405, 456, 460, 467, 482, 486, 550, 590, 613]}, "(0, ζ, 0)": {"ζ = 0": [0, 0, 0, 36, 82, 101, 130, 133, 191, 216, 233, 263, 332, 343, 390, 394, 450, 459, 462, 482, 484, 548, 598, 600], "ζ = 1/4*": [21, 27, 40, 46, 79, 99, 131, 133, 192, 213, 239, 263, 336, 352, 391, 394, 450, 461, 461, 479, 488, 548, 596, 603], "ζ = 1/2*": [39, 44, 49, 73, 88, 94, 128, 136, 192, 206, 252, 264, 346, 373, 392, 393, 451, 460, 465, 478, 489, 550, 592, 608], "ζ = 3/4*": [40, 51, 64, 67, 87, 111, 136, 139, 191, 193, 265, 265, 358, 388, 389, 397, 454, 460, 467, 481, 487, 550, 590, 612], "ζ = 1": [35, 56, 63, 75, 78, 112, 135, 166, 170, 193, 265, 270, 363, 388, 389, 405, 456, 460, 467, 482, 486, 550, 590, 613]}, "(0, 0, ζ)": {"ζ = 0": [0, 0, 0, 82, 101, 113, 130, 133, 154, 191, 233, 263, 332, 343, 371, 390, 444, 450, 462, 482, 548, 568, 576, 600], "ζ = 1/8*": [4, 19, 38, 83, 99, 120, 130, 135, 154, 188, 229, 263, 330, 347, 363, 393, 437, 448, 468, 492, 545, 567, 574, 596], "ζ = 1/4*": [22, 39, 61, 85, 94, 119, 134, 154, 157, 185, 212, 270, 323, 340, 360, 400, 427, 442, 482, 511, 539, 564, 571, 585], "ζ = 3/8*": [44, 61, 72, 83, 85, 105, 146, 155, 161, 187, 219, 282, 307, 311, 378, 410, 415, 432, 498, 527, 528, 556, 569, 574], "ζ = 1/2": [66, 66, 78, 78, 86, 86, 156, 156, 164, 164, 265, 265, 297, 297, 398, 398, 421, 421, 514, 514, 543, 543, 570, 570]}}, "density_of_states": {"bin_width_cm-1": 40, "percent_of_modes": [1, 12, 10, 11, 7, 3, 3, 4, 5, 6, 6, 7, 8, 8, 6, 1]}, "mean_frequency_cm-1": 301, "mean_frequency_by_element_cm-1": {"Ba": 95, "Ni": 281, "O": 413}, "debye_temperature_of_the_mean_frequency_K": 576, "widest_gap_cm-1": 0, "zero_point_energy_meV_per_atom": 55.9, "vibrational_free_energy_meV_per_atom": {"50 K": 55, "100 K": 52, "200 K": 39, "298 K": 18, "600 K": -86, "1000 K": -281}, "vibrational_entropy_J_per_K_mol_atoms": {"50 K": 3.0, "100 K": 8.1, "200 K": 17.3, "298 K": 24.7, "600 K": 40.3, "1000 K": 52.5}, "isochoric_heat_capacity_J_per_K_mol_atoms": {"50 K": 5.1, "100 K": 10.0, "200 K": 16.7, "298 K": 20.3, "600 K": 23.6, "1000 K": 24.4}, "isochoric_specific_heat_at_298_K_J_per_g_K": 0.355, "mean_on_site_force_constant_N_per_m": {"Ba": 90, "Ni": 363, "O": 178}, "rms_displacement_along_one_axis_at_298_K_Å": {"Ba": 0.104, "Ni": 0.082, "O": 0.095}, "rms_displacement_along_one_axis_at_0_K_Å": {"Ba": 0.04, "Ni": 0.04, "O": 0.057}, "rms_displacement_by_axis_at_298_K_Å": {"Ba": {"a": 0.095, "b": 0.079, "c": 0.13}, "Ni": {"a": 0.078, "b": 0.081, "c": 0.088}, "O": {"a": 0.086, "b": 0.092, "c": 0.106}}}, "structure": {"cell": {"a": 5.73, "b": 9.23, "c": 4.749}, "sites": [["Ba", "4c", 0, 0.3456, 0.25], ["Ni", "4a", 0, 0, 0], ["O", "8g", 0.2196, 0.0804, 0.25]], "relaxed_in": "r²SCAN+U (U = 2.4 eV on Ni)", "starting_structure": "a calculated one from the Materials Project"}, "ground_state": {"method": "r²SCAN+U", "program": "dft", "energy_above_hull_meV_per_atom": 22, "magnetic_order": "none"}, "notes_on_the_results": {"notes": ["The zone's boundary is listed only where a wave doubles the cell. The softest mode there has 48% of its kinetic energy on Ni, 27% on O and 25% on Ba, and moves the atoms mostly along c.", "The spectrum has no gap wider than 6 cm⁻¹."]}, "run_times": {"this_property": ["r²SCAN+U single point, 11 runs (8 atoms, 256 k-points): 16 to 32 s each on 4 vCPUs (AMD EPYC), summing to 5.1 min.", "r²SCAN+U single point, 41 runs: from 12 s (16 atoms, 128 k-points) to 39 s (32 atoms, 64 k-points) on 16 vCPUs (AMD EPYC), summing to 15 min.", "r²SCAN+U DFPT permittivity and Born charges with their ground state (8 atoms, 120 k-points, 480-point k-mesh for the field's response in a reduced basis, 800-point k-mesh for the sum of the electric susceptibility): 1.7 min on 16 vCPUs (AMD EPYC).", "phonopy, phonon spectrum and thermal properties from given force constants (8 atoms): 2 s on 4 vCPUs (AMD EPYC).", "phonopy, phonon density of states from given force constants (8 atoms): 2 s on 4 vCPUs (Intel Xeon).", "phonopy, phonon dispersion from given force constants (8 atoms): 2 s on 4 vCPUs (Intel Xeon).", "Together these used 4.9 vCPU-hours."]}}